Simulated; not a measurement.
{"formula": "V2Mo5", "space_group": "C2/m", "property": "orbital make-up of the electronic states", "method": {"name": "r²SCAN, with Löwdin's projections of the states", "program": "our DFT code", "known_error": "In our tests on 61 crystals, our DFT code and VASP agreed within 0.05 eV on a centre and 1 point on a share nine times in ten, but another choice of orbitals often changes a share by 10 to 60% of itself, and typically moves a centre by 0.1 eV, or by 0.3 for an early metal's d and 0.7 for a metal's p."}, "notes": ["Our DFT code projects the states on free atoms' orbitals, made orthogonal by Löwdin's method, and our own script averages over energy, so counts and shares are approximate.", "A shell's centre is the mean energy of the middle 80% of its filled states, over all its element's atoms, and its marks are the means around their 10% and 90% points. Its count includes its share of the bonds, so a formally empty shell has one too.", "Energies are from the Fermi level, and states are counted down to −17 eV. A shell may have gaps between its marks, so its centre is a mean and needn't be a level. Weight in a distant band can pull a mark far out, and the centre too.", "Densities of states are of both spins, and are converged to about 5%, except beside narrow peaks and in dips. Those at the Fermi level are averaged over about 0.1 eV, so beside a steep edge they take in its tail.", "The rest of the states lies in shells that aren't named, such as most elements' outer s, or in no orbital, as between the atoms. Most metals' empty p shells aren't projected on, so their neighbours' counts and shares take in part of that weight."], "structure": {"cell": {"a": 9.796, "b": 3.102, "c": 6.929, "beta": 98.04}, "sites": [["V", "4i", 0.4293, 0, 0.2873], ["Mo", "2a", 0, 0, 0], ["Mo", "4i", 0.1418, 0, 0.4297], ["Mo", "4i", 0.2858, 0, 0.8565]], "relaxed_in": "r²SCAN", "starting_structure": "a calculated one from the Alexandria database"}, "values": {"filled_shells": {"V 3d": {"electrons_per_atom": 3.8, "centre_eV": -1.82, "lower_mark_eV": -3.8, "upper_mark_eV": -0.5}, "Mo 4d": {"electrons_per_atom": 5.2, "centre_eV": -2.58, "lower_mark_eV": -4.3, "upper_mark_eV": -0.9}}, "states_at_the_fermi_level_per_eV_per_atom": 0.52, "mean_states_per_eV_per_atom_in_ranges_from_the_fermi_level": {"−1.5 to 0 eV": 1.07, "−0.3 to 0 eV": 0.52, "0 to 0.3 eV": 0.5, "0 to 1.5 eV": 0.76}, "shares_at_the_fermi_level_percent": {"Mo 4d": 51, "V 3d": 32, "the rest": 17}, "states_at_the_fermi_level_per_eV_per_atom_of_its_element": {"V 3d": 0.59, "Mo 4d": 0.37}}, "ground_state": {"method": "r²SCAN", "program": "our DFT code", "energy_above_hull_meV_per_atom": 2, "magnetic_order": "none"}, "notes_on_the_results": {"notes": ["Within 1.5 eV of the Fermi level the density of states, per eV and atom and averaged over about 0.1 eV, is highest (1.68) at −1.20 eV. Within 1.5 eV of the Fermi level it is lowest (0.48) at +0.30 eV."]}, "run_times": {"this_property": ["Our DFT code, r²SCAN single point with density of states (7 atoms, 720 k-points, 4,840-point k-mesh for the density of states): 37 s on 16 vCPUs (AMD EPYC)."]}}